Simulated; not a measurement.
{"formula": "CaPd4Al6", "space_group": "P-6m2", "property": "orbital make-up of the electronic states", "method": {"name": "r²SCAN, with Löwdin's projections of the states", "program": "our DFT code", "known_error": "In our tests on 61 crystals, our DFT code and VASP agreed within 0.05 eV on a centre and 1 point on a share nine times in ten, but another choice of orbitals often changes a share by 10 to 60% of itself, and typically moves a centre by 0.1 eV, or by 0.3 for an early metal's d and 0.7 for a metal's p."}, "notes": ["Our DFT code projects the states on free atoms' orbitals, made orthogonal by Löwdin's method, and our own script averages over energy, so counts and shares are approximate.", "A shell's centre is the mean energy of the middle 80% of its filled states, over all its element's atoms, and its marks are the means around their 10% and 90% points. Its count includes its share of the bonds, so a formally empty shell has one too.", "Energies are from the Fermi level, and states are counted down to −12 eV, or −17 for Al 3p. A shell may have gaps between its marks, so its centre is a mean and needn't be a level. Weight in a distant band can pull a mark far out, and the centre too.", "Densities of states are of both spins, and are converged to about 5%, except beside narrow peaks and in dips. Those at the Fermi level are averaged over about 0.1 eV, so beside a steep edge they take in its tail.", "The rest of the states lies in shells that aren't named, such as most elements' outer s, or in no orbital, as between the atoms. Most metals' empty p shells aren't projected on, so their neighbours' counts and shares take in part of that weight.", "The empty d shell of Ca is projected on for the shares, and not for the counts.", "The d shell of Ca is wide enough to take in part of the neighbours' states, so its weight at the Fermi level can be too high."], "structure": {"cell": {"a": 7.234, "c": 4.072}, "sites": [["Ca", "1a", 0, 0, 0], ["Pd", "1c", "1/3", "2/3", 0], ["Pd", "3k", 0.7975, 0.2025, 0.5], ["Al", "3j", 0.5343, 0.4657, 0], ["Al", "3k", 0.2023, 0.7977, 0.5]], "relaxed_in": "r²SCAN", "starting_structure": "a calculated one from the Alexandria database"}, "values": {"filled_shells": {"Pd 4d": {"electrons_per_atom": 9.4, "centre_eV": -3.96, "lower_mark_eV": -5.6, "upper_mark_eV": -2.4}, "Al 3p": {"electrons_per_atom": 2.2, "centre_eV": -3.55, "lower_mark_eV": -7.5, "upper_mark_eV": -0.6}}, "states_at_the_fermi_level_per_eV_per_atom": 0.31, "mean_states_per_eV_per_atom_in_ranges_from_the_fermi_level": {"−1.5 to 0 eV": 0.37, "−0.3 to 0 eV": 0.32, "0 to 0.3 eV": 0.32, "0 to 1.5 eV": 0.28}, "shares_at_the_fermi_level_percent": {"Al 3p": 52, "Pd 4d": 18, "Ca 3d": 9, "the rest": 21}, "states_at_the_fermi_level_per_eV_per_atom_of_its_element": {"Ca 3d": 0.32, "Pd 4d": 0.16, "Al 3p": 0.3}}, "ground_state": {"method": "r²SCAN", "program": "our DFT code", "energy_above_hull_meV_per_atom": 56, "magnetic_order": "none"}, "notes_on_the_results": {"notes": ["Within 1.5 eV of the Fermi level the density of states, per eV and atom and averaged over about 0.1 eV, is highest (0.47) at the lower end of that range. Within 1.5 eV of the Fermi level it is lowest (0.18) at the upper end of that range."]}, "run_times": {"this_property": ["Our DFT code, r²SCAN single point with density of states, 2 runs (11 atoms, 324 k-points, 1,936-point k-mesh for the density of states): 18 to 21 s each on 16 vCPUs (AMD EPYC).", "Of these, the runs added for the analysis of the shells (methods run: r²SCAN) used 4.8 vCPU-minutes.", "Of these, the runs added for the analysis of the Fermi level (methods run: r²SCAN) used 5.6 vCPU-minutes.", "A calculation may also rest on runs that weren't added for it."]}}